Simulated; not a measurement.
{"formula": "V2CrIr9", "space_group": "P4/mmm", "property": "magnetic ground state among collinear orders", "method": {"name": "r²SCAN", "program": "dft", "known_error": "On metals of V to Ni other than oxides and halides in our tests, it told rightly whether a magnet has a net moment or is an antiferromagnet in 82 of 96, made strong magnets' net moments 14% too large on average, and gave moments to 13 of 22 that have no magnetic order. Its competing phases and elements may have used any of our builds. Put on one zero, their energies agreed within 0.13 meV per atom in nine of ten, but about one magnetic run in fifty ended in another state."}, "notes": ["The moments are spins alone, and a site's is that within a sphere whose radius is about 0.4 of its atom's shortest bond.", "A label such as Ir1 counts that element's sites, in the structure's order.", "The values with spin–orbit coupling rest on a further run, with no atom moved and the spins started along c. All the others leave it out.", "The polarisation is averaged over about 0.1 eV.", "Moments that are too large can reverse the polarisation's sign, as they do in iron.", "r²SCAN puts the magnetic metals Cr, Fe and Co too low in energy beside many of their compounds, so one that has been made can seem unstable, most of all where that element is among its competing phases.", "In our tests r²SCAN made most magnetic metals' net moments too large, a few by over half. A weak moment can be several times too large, and even a large one may not be real."], "caution": "Some of these results are doubtful; see the notes after them.", "values": {"magnetic_order": "ferromagnetic", "kind_of_order_is_decided_in_this_method": true, "net_moment_μB_per_formula_unit": 1.79, "magnetisation_T": 0.13, "site_moments_μB": {"V": 0.27, "Cr": 2.42, "Ir1": -0.19, "Ir2": -0.06, "Ir3": -0.09, "Ir4": -0.17}, "spin_polarisation_at_fermi_level_percent": 42, "with_spin_orbit": {"sizes_of_spin_moments_μB": {"V": 0.24, "Cr": 2.43, "Ir": {"from": 0.06, "to": 0.19}}, "net_spin_moment_μB_per_formula_unit": 1.78}, "without_it_on_the_same_k_points": {"sizes_of_spin_moments_μB": {"V": 0.25, "Cr": 2.42, "Ir": {"from": 0.07, "to": 0.19}}, "net_spin_moment_μB_per_formula_unit": 1.75}, "list_of_orders": [{"order": "parallel spins", "energy_meV_per_magnetic_atom": 0}, {"order": "spins opposed in none of the Cr–Cr pairs at 3.81 Å and all at 11.42 Å", "energy_meV_per_magnetic_atom": 5.9}, {"order": "spins opposed in 1/4 of the Cr–Cr pairs at 3.81 Å and none at 11.42 Å", "energy_meV_per_magnetic_atom": 78}, {"order": "spins opposed in all of the Cr–Cr pairs at 3.81 Å and none at 11.42 Å", "energy_meV_per_magnetic_atom": 122}]}, "structure": {"cell": {"a": 3.811, "c": 11.424}, "sites": [["V", "2g", 0, 0, 0.3317], ["Cr", "1a", 0, 0, 0], ["Ir", "1c", 0.5, 0.5, 0], ["Ir", "2e", 0, 0.5, 0.5], ["Ir", "2h", 0.5, 0.5, 0.3338], ["Ir", "4i", 0, 0.5, 0.1682]], "relaxed_in": "r²SCAN", "starting_structure": "a calculated one from the Alexandria database"}, "ground_state": {"method": "r²SCAN", "program": "dft", "energy_above_hull_meV_per_atom": 19}, "notes_on_the_results": {"notes": ["By their coarse meshes of k-points, the list's energies can be several meV off.", "This is the lowest state found from eight collinear starts. The list's distances and energies, per Cr, are from rougher runs with fewer k-points, on the structure relaxed from parallel spins. With the full k-points, and relaxed only where that promised a gain, the best other state lies 11.6 meV per Cr higher. The list leaves out further states, from +128 up."]}}